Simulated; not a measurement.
{"formula": "Ba2MnHfTe5", "space_group": "Cmc2_1", "property": "Bader charges", "method": {"name": "r²SCAN+rVV10, with Bader's analysis of the density", "program": "our DFT code", "known_error": "In our tests on over 100 crystals, our DFT code's and VASP's mean charges of an element differed by 0.01 e in the median, and by about 0.3 e at most, in perchlorates, where our DFT code's match a calculation with all the electrons."}, "notes": ["Sites are numbered by element in the order of the structure's list, and are given only where an element's atoms differ by 0.05 e or more.", "A Bader charge is not an oxidation state: in a salt it's usually smaller, and in an alloy it also counts how the atoms share the space.", "Our own script averages the atoms' charges, and gives any maximum of the density on a bond between two like atoms of a non-metal or metalloid to those atoms.", "The values leave out spin–orbit coupling.", "The remaining notes are on the crystal's structure and ground state.", "Without a U, the gap in r²SCAN+rVV10 of a compound with moments on an open d shell can be several times too narrow.", "With spin–orbit coupling a gap in r²SCAN+rVV10 is usually too narrow, so it needn't be nearer the real one than the gap without.", "r²SCAN+rVV10 can choose the wrong magnetic order, or give one to a crystal that really has none."], "caution": "The crystal's structure or ground state is in some doubt; see the notes after the results.", "structure": {"cell": {"a": 4.433, "b": 19.961, "c": 13.895}, "sites": [["Ba", "4a", 0, 0.1248, 0], ["Ba", "4a", 0, 0.1145, 0.3745], ["Mn", "4a", 0, 0.433, 0.1248], ["Hf", "4a", 0, 0.2045, 0.7059], ["Te", "4a", 0, 0.06, 0.735], ["Te", "4a", 0, 0.3018, 0.0601], ["Te", "4a", 0, 0.2879, 0.3434], ["Te", "4a", 0, 0.3469, 0.6902], ["Te", "4a", 0, 0.4998, 0.9605]], "relaxed_in": "r²SCAN+rVV10", "starting_structure": "a calculated one from the Alexandria database"}, "values": {"mean_charges_e": {"Ba": 1.4, "Mn": 0.91, "Hf": 1.88, "Te": -1.12}, "charges_of_unlike_sites_e": {"Te1": -1.0, "Te2": -1.12, "Te3": -1.11, "Te4": -1.18, "Te5": -1.17}, "mean_basin_volumes_Å3": {"Ba": 28.2, "Mn": 16.3, "Hf": 15.7, "Te": 43.8}}, "ground_state": {"method": "r²SCAN+rVV10", "program": "our DFT code", "energy_above_hull_meV_per_atom": 38, "magnetic_order": "antiferromagnetic"}, "notes_on_the_results": {"notes": ["The remaining notes are on the crystal's structure and ground state.", "The crystal's relaxation moved far from the starting structure.", "The ground state's band edges weren't searched for again with spin–orbit coupling, so its gap with that may be too wide."]}, "run_times": {"this_property": ["Our DFT code, r²SCAN+rVV10 single point with Bader charges (36 atoms, 40 k-points, spin-polarised): 7.0 min on 16 vCPUs (Intel Xeon)."]}}